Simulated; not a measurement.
{"formula": "NaSi", "space_group": "C2/c", "property": "phonon spectrum", "method": {"name": "harmonic phonons by finite displacements in r²SCAN", "program": "The DFT code for the forces and phonopy 4.13 for the interpolation, with our own scripts for the force constants and sums", "known_error": "In our tests of r²SCAN on insulators without moments, the highest optical frequency at Γ, without any longitudinal shift, was typically 1.3% from the measured one (91 crystals) and the entropy at 298 K 1.2% (62), with nine in ten within about 6 and 4%, but one soft polar mode was 30% too low."}, "notes": ["The force constants are from frozen waves at 6 distinct wavevectors, on a superlattice that is at least 12 Å across.", "The LO–TO splitting is from Born charges and ε∞ found by perturbation theory with r²SCAN.", "The sums over the modes are given whether or not the crystal survives to each temperature, and leave out anharmonicity and thermal expansion.", "An instability between the calculated wavevectors could be missed, as could a weak one to a uniform strain.", "The Debye temperature is that of a Debye spectrum with the same mean frequency, and can lie far from the usual one, which rests on the sound waves.", "The dispersion's lines are in the reciprocal axes of the conventional cell, and run from Γ up to the wave that doubles the primitive cell. A point with * is interpolated, which is least sure for the lowest branches, and can make a real mode imaginary. At ζ = 0 the longitudinal modes have their shift for that direction.", "Wavevectors q are in the reciprocal axes of the conventional cell.", "The remaining notes are on the crystal's structure and ground state.", "The gap in r²SCAN is typically 20 to 30% too narrow, by our tests."], "caution": "Some of these results are doubtful; see the notes after them.", "values": {"has_imaginary_modes": null, "highest_frequency_cm-1": 505, "optical_frequencies_at_gamma_cm-1": [59, 72, 76, 77, 79, 80, 87, 92, 98, 99, 104, 111, 112, 114, 116, 125, 128, 136, 138, 150, 151, 152, 158, 159, 160, 170, 171, 175, 188, 194, 205, 210, 214, 291, 296, 318, 325, 357, 357, 376, 379, 398, 402, 504, 504], "frequencies_at_zone_boundary_cm-1": {"q = (1, 0, 0)": [14, 58, 61, 66, 74, 75, 76, 80, 83, 100, 100, 104, 110, 114, 115, 118, 118, 121, 122, 126, 128, 132, 139, 140, 150, 156, 159, 167, 172, 178, 186, 192, 192, 205, 210, 219, 292, 295, 321, 322, 357, 358, 377, 380, 396, 402, 504, 505], "q = (1/2, 1/2, 1/2)": [32, 47, 50, 61, 69, 72, 76, 80, 90, 92, 93, 102, 105, 111, 114, 119, 121, 121, 126, 127, 132, 132, 144, 146, 155, 159, 165, 165, 169, 170, 177, 184, 198, 206, 212, 230, 288, 288, 320, 321, 359, 360, 377, 378, 395, 400, 504, 504], "q = (1/2, 1/2, 0)": [41, 45, 50, 58, 68, 76, 78, 82, 86, 92, 97, 98, 106, 107, 114, 116, 116, 125, 127, 129, 134, 143, 145, 150, 152, 154, 158, 160, 169, 171, 183, 188, 192, 194, 224, 228, 286, 290, 320, 322, 359, 359, 377, 379, 398, 398, 504, 505], "q = (0, 0, 1/2)": [45, 45, 47, 47, 72, 72, 76, 76, 84, 84, 92, 92, 98, 98, 107, 107, 122, 122, 128, 128, 136, 136, 147, 147, 154, 154, 160, 160, 171, 171, 183, 183, 206, 206, 220, 220, 293, 293, 321, 321, 357, 357, 379, 379, 401, 401, 504, 504], "q = (1, 0, 1/2)": [54, 54, 61, 61, 78, 78, 86, 86, 92, 92, 100, 100, 109, 109, 112, 112, 117, 117, 126, 126, 133, 133, 134, 134, 149, 149, 166, 166, 171, 171, 191, 191, 198, 198, 216, 216, 293, 293, 321, 321, 357, 357, 379, 379, 400, 400, 504, 504]}, "dispersion_cm-1": {"(ζ, 0, 0)": {"ζ = 0": [0, 0, 0, 59, 72, 76, 77, 79, 82, 87, 93, 97, 99, 104, 111, 112, 116, 118, 125, 128, 138, 147, 150, 151, 152, 158, 159, 160, 170, 171, 175, 194, 194, 210, 214, 225, 291, 296, 318, 325, 357, 357, 376, 379, 400, 402, 504, 504], "ζ = 1/2*": [25, 37, 47, 58, 71, 79, 84, 86, 88, 89, 92, 95, 103, 107, 110, 115, 118, 123, 125, 129, 134, 134, 144, 145, 146, 151, 163, 168, 171, 173, 179, 194, 199, 203, 213, 222, 291, 295, 319, 324, 357, 357, 377, 380, 400, 402, 504, 505], "ζ = 1": [14, 58, 61, 66, 74, 75, 76, 80, 83, 100, 100, 104, 110, 114, 115, 118, 118, 121, 122, 126, 128, 132, 139, 140, 150, 156, 159, 167, 172, 178, 186, 192, 192, 205, 210, 219, 292, 295, 321, 322, 357, 358, 377, 380, 396, 402, 504, 505]}, "(0, ζ, 0)": {"ζ = 0": [0, 0, 0, 59, 72, 76, 77, 80, 86, 87, 92, 99, 102, 104, 111, 115, 116, 119, 125, 128, 136, 138, 150, 151, 152, 158, 159, 164, 170, 175, 181, 188, 205, 210, 214, 214, 291, 296, 319, 325, 357, 359, 376, 379, 398, 402, 504, 504], "ζ = 1/2*": [25, 43, 50, 65, 69, 73, 79, 84, 87, 92, 98, 102, 108, 111, 113, 118, 119, 120, 125, 125, 134, 138, 143, 147, 153, 157, 161, 166, 171, 171, 176, 188, 194, 204, 213, 229, 286, 290, 319, 322, 358, 360, 376, 378, 395, 400, 504, 505], "ζ = 1": [14, 58, 61, 66, 74, 75, 76, 80, 83, 100, 100, 104, 110, 114, 115, 118, 118, 121, 122, 126, 128, 132, 139, 140, 150, 156, 159, 167, 172, 178, 186, 192, 192, 205, 210, 219, 292, 295, 321, 322, 357, 358, 377, 380, 396, 402, 504, 505]}, "(0, 0, ζ)": {"ζ = 0": [0, 0, 0, 59, 72, 76, 77, 79, 81, 87, 92, 97, 99, 104, 111, 112, 115, 116, 128, 132, 138, 146, 150, 151, 152, 158, 159, 160, 170, 171, 175, 189, 194, 210, 214, 227, 291, 296, 318, 325, 357, 357, 379, 379, 398, 402, 504, 504], "ζ = 1/4*": [25, 25, 42, 56, 65, 75, 76, 77, 82, 87, 88, 97, 100, 101, 109, 111, 119, 123, 128, 130, 133, 145, 146, 150, 151, 157, 157, 161, 169, 175, 178, 187, 199, 209, 215, 225, 292, 295, 319, 324, 357, 357, 379, 379, 399, 402, 504, 504], "ζ = 1/2": [45, 45, 47, 47, 72, 72, 76, 76, 84, 84, 92, 92, 98, 98, 107, 107, 122, 122, 128, 128, 136, 136, 147, 147, 154, 154, 160, 160, 171, 171, 183, 183, 206, 206, 220, 220, 293, 293, 321, 321, 357, 357, 379, 379, 401, 401, 504, 504]}}, "density_of_states": {"bin_width_cm-1": 40, "percent_of_modes": [3, 12, 21, 20, 14, 6, 0, 5, 7, 7, 1, 0, 4]}, "mean_frequency_cm-1": 188, "mean_frequency_by_element_cm-1": {"Na": 135, "Si": 242}, "debye_temperature_of_the_mean_frequency_K": 361, "widest_gap_cm-1": 102, "branch_groups": [{"branches": 36, "range_cm-1": [0, 230], "kinetic_energy_percent": {"Na": 66, "Si": 34}}, {"branches": 2, "range_cm-1": [286, 296], "kinetic_energy_percent": {"Si": 94}}, {"branches": 2, "range_cm-1": [318, 325], "kinetic_energy_percent": {"Si": 95}}, {"branches": 2, "range_cm-1": [356, 360], "kinetic_energy_percent": {"Si": 98}}, {"branches": 2, "range_cm-1": [376, 380], "kinetic_energy_percent": {"Si": 99}}, {"branches": 2, "range_cm-1": [395, 402], "kinetic_energy_percent": {"Si": 98}}, {"branches": 2, "range_cm-1": [504, 505], "kinetic_energy_percent": {"Si": 100}}], "zero_point_energy_meV_per_atom": 35.0, "vibrational_free_energy_meV_per_atom": {"50 K": 34, "100 K": 30, "200 K": 11, "298 K": -19, "600 K": -153, "1000 K": -388}, "vibrational_entropy_J_per_K_mol_atoms": {"50 K": 4.2, "100 K": 12.1, "200 K": 24.7, "298 K": 33.5, "600 K": 50.1, "1000 K": 62.6}, "isochoric_heat_capacity_J_per_K_mol_atoms": {"50 K": 7.8, "100 K": 15.1, "200 K": 20.9, "298 K": 22.8, "600 K": 24.4, "1000 K": 24.7}, "isochoric_specific_heat_at_298_K_J_per_g_K": 0.894, "mean_on_site_force_constant_N_per_m": {"Na": 28, "Si": 131}, "rms_displacement_along_one_axis_at_298_K_Å": null, "rms_displacement_along_one_axis_at_0_K_Å": null, "rms_displacement_by_axis_at_298_K_Å": null}, "structure": {"cell": {"a": 12.096, "b": 6.43, "c": 11.062, "beta": 118.26}, "sites": [["Na", "8f", 0.1348, 0.0907, 0.4563], ["Na", "8f", 0.1455, 0.3358, 0.1439], ["Si", "8f", 0.0644, 0.1973, 0.6912], ["Si", "8f", 0.0951, 0.4557, 0.8583]], "relaxed_in": "r²SCAN", "starting_structure": "a measured one from the Crystallography Open Database"}, "measured": ["The measured highest Raman-active phonon that isn't an LO mode is 480 cm⁻¹, at room temperature, by Raman spectroscopy, on a powder (Quesada Cabrera et al., Journal of Solid State Chemistry, 2009).", "A measured frequency includes anharmonicity, which a harmonic one leaves out, and a mode that the measurement doesn't see can lie higher."], "ground_state": {"method": "r²SCAN", "program": "dft", "energy_above_hull_meV_per_atom": 0, "magnetic_order": "none"}, "notes_on_the_results": {"notes": ["The mode of 14 cm⁻¹ at the zone-boundary point q = (1, 0, 0) is within the calculation's noise of zero, and so might be imaginary.", "The optical frequencies at Γ are without the shift of the longitudinal modes, which takes none above the highest.", "The zone's boundary is listed only where a wave doubles the cell. The softest mode there has 57% of its kinetic energy on Si and 43% on Na.", "A mode at Γ or on the zone's boundary is too soft, beside the calculation's noise, to be sure of its frequency or that it's real, so the displacements are unsettled and may be far off, and the sums at 50 to 200 K are less sure than the rest."]}, "run_times": {"this_property": ["r²SCAN single point, 109 runs: from 8 s (16 atoms, 96 k-points) to 32 s (32 atoms, 48 k-points) on 16 vCPUs (AMD EPYC), summing to 37 min.", "r²SCAN DFPT permittivity and Born charges with their ground state (16 atoms, 48 k-points, further k-points of its own for the field's response): 62 s on 16 vCPUs (AMD EPYC).", "phonopy, phonon spectrum and thermal properties from given force constants (16 atoms): 5 s on 4 vCPUs (AMD EPYC).", "phonopy, phonon density of states from given force constants (16 atoms): 4 s on 4 vCPUs (AMD EPYC).", "phonopy, phonon dispersion from given force constants (16 atoms): 2 s on 4 vCPUs (AMD EPYC).", "Together these used 10 vCPU-hours."]}}